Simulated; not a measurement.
{"material": "amorphous Zr₆₃Ti₂₇Al₁₀", "family": "amorphous metals", "design": {"base": "Zr", "second": "Al", "second_percent": 10, "third": "Ti", "third_percent": 27, "fourth": null, "fourth_percent": 0}, "nominal_atomic_percent": {"Al": 10.0, "Ti": 27.0, "Zr": 63.0}, "method": "One cell of this glass, which learned potentials quenched from the melt and DFT then relaxed. One cell's values scatter about the glass's. So fast a quench leaves more disorder than a real glass has, and the composition may really crystallise or unmix. VASP then calculated the cells in r²SCAN at one k-point, without spin. A cell counts as relaxed if no force is over 0.15 eV/Å. A learned potential proposes how the ions follow a strain, and directions in which it slides are pinned. That can leave one cell's modulus a fifth too high. The moduli are Voigt's averages, an upper bound. Neighbours are counted within the mean of their solid-angle shells, and their means are over the atoms. The mean bond length is over all those pairs. The check against measurements used each kind of bond's median instead, and not this mean. The formation energy is from the elements' crystals and molecules, whose runs had their own cutoff and k-meshes, with no correction.", "check_against_measurements": {"summary": "Against measurements on amorphous metals, this method's mean error, and its root-mean-square error in a change, were: density 3% high and 9% (31 cases); Young's modulus 9% low and 17% (58 cases, and 2 with no value). Over amorphous materials of all sorts, they were 1% high and 2% for 50 bond lengths, and 1% high and 13% for 53 coordination numbers. No formation energy or thermal conductivity was compared. Magnetisations were compared almost only for alloys rich in Fe, Co and Ni. The spins start parallel, so a dilute alloy can keep a moment here and really be no ferromagnet, as Co₄₅Y₅₅ did, with 0.12 T.", "properties": {"density": {"bar": "missed, with an error in a change of 9%, against a bar of 5.5% and 80% for predicting no change", "least_change_taken_as_resolved": "10%"}, "Young's modulus": {"bar": "missed, with an error in a change of 17% (20% among films), against a bar of 11% and 81% for predicting no change", "least_change_taken_as_resolved": "22%"}}}, "atoms_in_the_cell": {"Al": 10, "Ti": 27, "Zr": 63}, "density_g_per_cm3": 5.792, "youngs_modulus_gpa": null, "mean_coordination": 12.1, "mean_bond_length_angstrom": 3.129, "formation_energy_ev_per_atom": 0.026, "bulk_modulus_gpa": null, "shear_modulus_gpa": null, "failures": [], "structure_from_the_learned_potential": {"cubic_cell_side_angstrom": 12.805, "positions_angstrom": {"Al": [[1.745, 7.375, 1.357], [8.523, 7.568, 9.096], [1.115, 5.481, 9.433], [7.825, 9.963, 10.638], [0.141, 11.48, 12.651], [7.443, 7.593, 12.427], [9.068, 0.469, 5.059], [2.906, 11.454, 7.372], [3.579, 3.564, 10.401], [4.491, 4.584, 1.19]], "Ti": [[10.022, 1.805, 2.772], [4.033, 12.107, 11.916], [6.983, 9.377, 7.741], [7.765, 1.96, 7.406], [0.142, 10.947, 7.975], [1.451, 8.318, 8.745], [10.152, 8.317, 11.235], [2.039, 0.605, 12.512], [3.772, 6.064, 9.093], [7.584, 2.802, 4.13], [1.206, 3.286, 5.545], [2.476, 5.418, 12.16], [0.93, 11.759, 5.283], [7.681, 12.063, 7.07], [6.096, 0.481, 4.841], [5.572, 5.574, 3.583], [5.468, 2.895, 6.132], [2.227, 3.119, 0.771], [5.658, 1.175, 9.988], [6.351, 6.58, 7.759], [5.224, 0.493, 7.483], [1.218, 12.068, 2.277], [1.896, 9.201, 6.059], [12.325, 9.693, 10.349], [5.886, 7.992, 9.997], [5.395, 10.868, 6.032], [0.838, 0.857, 7.42]], "Zr": [[10.542, 0.483, 7.703], [12.524, 0.136, 10.173], [11.911, 9.033, 0.841], [0.615, 9.555, 3.428], [12.554, 6.796, 3.544], [8.241, 12.79, 9.673], [5.556, 9.789, 12.526], [2.104, 10.784, 10.328], [10.079, 3.021, 5.78], [11.473, 4.978, 10.965], [5.234, 11.044, 9.461], [7.025, 2.134, 1.502], [9.234, 4.605, 8.371], [4.565, 2.841, 3.393], [3.321, 8.139, 11.287], [10.288, 11.245, 11.43], [8.742, 9.884, 0.866], [2.908, 0.799, 9.513], [3.247, 10.927, 4.168], [1.583, 1.85, 3.057], [12.25, 3.426, 8.096], [8.072, 10.327, 4.861], [2.714, 10.091, 1.002], [0.376, 7.363, 11.528], [10.914, 11.101, 5.574], [11.393, 7.076, 8.816], [4.07, 5.537, 5.997], [2.401, 5.051, 3.125], [12.298, 1.513, 0.668], [2.712, 3.392, 7.777], [9.955, 10.114, 8.495], [6.818, 12.417, 12.351], [7.88, 12.333, 2.585], [12.043, 8.578, 6.374], [5.45, 5.524, 11.446], [7.593, 4.972, 5.824], [6.074, 8.06, 5.258], [12.068, 1.035, 4.74], [11.022, 11.712, 2.451], [7.563, 2.724, 11.294], [4.766, 7.37, 1.221], [4.166, 8.57, 7.641], [10.025, 6.695, 0.864], [4.653, 2.172, 12.484], [7.273, 5.085, 1.179], [10.247, 8.751, 3.402], [10.41, 2.271, 10.385], [9.473, 0.644, 0.243], [3.31, 7.796, 3.921], [9.433, 5.195, 3.425], [4.356, 0.095, 1.965], [1.295, 6.221, 6.537], [9.048, 7.681, 6.221], [0.006, 5.02, 0.889], [12.14, 3.836, 3.466], [7.526, 7.645, 2.696], [5.713, 10.165, 2.75], [6.003, 3.903, 8.848], [3.17, 0.963, 5.507], [11.181, 5.595, 6.065], [9.919, 3.632, 0.561], [8.558, 5.463, 11.018], [0.857, 2.915, 10.948]]}}, "structure_relaxed_by_dft": {"cubic_cell_side_angstrom": 12.796, "positions_angstrom": {"Al": [[1.734, 7.341, 1.381], [8.493, 7.586, 9.047], [1.024, 5.414, 9.335], [7.853, 9.924, 10.594], [0.189, 11.409, 12.645], [7.465, 7.623, 12.406], [8.997, 0.533, 5.151], [2.932, 11.421, 7.312], [3.595, 3.592, 10.377], [4.412, 4.635, 1.239]], "Ti": [[10.178, 1.72, 2.847], [4.004, 12.098, 11.989], [6.954, 9.374, 7.726], [7.781, 1.907, 7.489], [0.154, 10.945, 7.976], [1.458, 8.238, 8.715], [10.124, 8.274, 11.244], [2.016, 0.587, 12.492], [3.673, 6.078, 9.131], [7.625, 2.851, 4.106], [1.177, 3.32, 5.561], [2.392, 5.407, 12.105], [0.918, 11.702, 5.267], [7.693, 12.0, 7.145], [6.126, 0.542, 4.835], [5.57, 5.551, 3.619], [5.542, 2.999, 6.18], [2.229, 3.077, 0.721], [5.762, 1.265, 9.853], [6.273, 6.553, 7.743], [5.224, 0.462, 7.405], [1.331, 12.084, 2.364], [1.913, 9.124, 6.044], [12.365, 9.572, 10.315], [5.843, 8.031, 9.986], [5.427, 10.91, 5.87], [0.886, 0.845, 7.409]], "Zr": [[10.509, 0.468, 7.782], [12.576, 0.134, 10.168], [11.909, 8.99, 0.867], [0.596, 9.508, 3.45], [12.475, 6.858, 3.502], [8.281, 12.704, 9.722], [5.526, 9.775, 12.449], [2.135, 10.759, 10.302], [9.995, 3.054, 5.795], [11.425, 4.773, 10.87], [5.265, 11.101, 9.474], [7.058, 2.112, 1.54], [9.172, 4.565, 8.398], [4.608, 2.852, 3.441], [3.261, 8.114, 11.334], [10.378, 11.227, 11.416], [8.733, 9.924, 0.799], [2.991, 0.791, 9.5], [3.271, 10.793, 4.098], [1.449, 1.949, 2.987], [12.17, 3.318, 8.091], [8.071, 10.36, 4.871], [2.743, 10.065, 1.036], [0.279, 7.24, 11.515], [10.873, 11.168, 5.558], [11.36, 7.035, 8.842], [4.029, 5.561, 6.062], [2.341, 5.024, 3.2], [12.282, 1.53, 0.493], [2.698, 3.31, 7.761], [9.971, 10.078, 8.445], [6.783, 12.485, 12.312], [8.048, 12.298, 2.593], [12.098, 8.62, 6.42], [5.377, 5.634, 11.471], [7.592, 5.052, 5.856], [6.063, 8.116, 5.193], [12.119, 1.049, 4.821], [11.167, 11.683, 2.411], [7.574, 2.757, 11.282], [4.748, 7.452, 1.305], [4.159, 8.544, 7.628], [9.963, 6.686, 0.837], [4.701, 2.223, 12.473], [7.224, 5.099, 1.079], [10.175, 8.856, 3.358], [10.404, 2.213, 10.462], [9.497, 0.644, 0.302], [3.333, 7.72, 3.949], [9.367, 5.258, 3.448], [4.313, 0.139, 2.039], [1.251, 6.221, 6.457], [9.116, 7.732, 6.177], [12.775, 4.933, 0.888], [12.045, 3.897, 3.544], [7.534, 7.629, 2.724], [5.805, 10.262, 2.652], [5.984, 4.003, 8.891], [3.101, 0.936, 5.376], [11.17, 5.573, 6.115], [9.854, 3.616, 0.693], [8.523, 5.485, 10.972], [0.931, 2.849, 10.84]]}}, "notes_on_the_results": {"why_null": "Values of youngs_modulus_gpa, bulk_modulus_gpa and shear_modulus_gpa that aren't known to be sound are left out."}, "run_times": ["melt and quench on the learned potential PET-MAD-S 1.6, 6 runs (100 atoms): 5,993 to 9,766 s each on 4 vCPUs (AMD EPYC, Intel Xeon).", "r²SCAN relaxation in VASP, 6 runs (100 atoms): 1,562 to 2,986 s each on 16 vCPUs (AMD EPYC, Intel Xeon).", "r²SCAN elastic constants in VASP, 6 runs (100 atoms): 2,040 to 3,092 s each on 16 vCPUs (AMD EPYC, Intel Xeon)."]}